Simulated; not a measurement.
{"material": "V₂C on InGaP₂(001)", "family": "metallic compounds on III–V and II–VI semiconductors", "design": {"semiconductor": "InGaP2", "face": "(001)", "contact": "V2C"}, "name": "V₂C on InGaP₂(001)", "semiconductor": "InGaP2", "semiconductor_face": "(001)", "contact": "V2C", "contact_structure": "relaxed from COD 1533881", "contact_space_group": "Pbcn", "spin": "none, so any magnetic order is left out", "terminating_element": null, "segregated_element": null, "method": "Periodic cells of alternating semiconductor and contact, each with two interfaces and its own orientation of the contact, which takes the strain. The learned potential PET-MAD chose each cell's endings and arrangement. Our DFT code then relaxed all but the semiconductor's middle in r²SCAN (with that build's own PAW datasets, at 480 eV). That build's own runs of the bulk crystals set its energies and levels against tables of the crystals' lattices, energies of formation and HSE06 band edges. Those tables and the comparison with measurements were made beforehand, with older builds of our DFT code. A barrier joins r²SCAN's Fermi level to the bulk's HSE06 band edges through the electrostatic potential in that middle, with spin–orbit coupling in the valence edge. It and the interface energy are means of the cell's two interfaces. The interface energy is against the bulk semiconductor and the strained contact, whose strain energy is the learned potential's, at the chemical potentials given, which are in the middle of any range that is left free, and against the pure element for any added atoms. That with no reservoir has each cell at the potentials that favour it least, of those that the two crystals allow with the difference between the two mixed elements held as given. A relaxation has settled once its forces are under 0.12 eV/Å and the next step promises under 0.03 eV, or once they are under 0.35 eV/Å and two steps have gained under 0.03 eV.", "check_against_measurements": {"summary": "This method failed its comparison with measurements on such contacts. Against 47 published barriers of cleanly laid contacts on III–V crystals, nearly all pure metals and two on an antimony-covered face, it was 0.30 eV off (root mean square), and 0.19 eV too low on average. The difference between two contacts on one crystal was 0.22 eV off, which is worse than the 0.17 eV of predicting none, though the difference between two semiconductors under one metal did beat that. These compounds, the ordered alloys and interface energies are unchecked. So these values are this method's, and aren't known to be a real contact's.", "properties": {}}, "notes": ["with one cell, the barrier is that of the arrangement found, and another search could give a different one", "every interface is clean and at 0 K; the search lets the outer 3 to 4 Å of each crystal mix, which for a reactive metal can take up most or all of the contact, as that may be only 11 Å thick", "the search is short and can miss the lowest arrangement, and the barriers have no image lowering or band bending", "the k-mesh is shifted to leave out the zone's centre, so states at a band's very edge aren't sampled; a negative barrier means that the Fermi level lies in the band, and its size is rough", "VASP supplied the band edges' small steps from the k-mesh to the true extrema, and the spin–orbit shift", "the two mixed elements' chemical potentials differ as the energies of formation of InP and GaP do, or as nearly as the contact allows", "InGaP₂ is an ordered crystal, which stands for the alloy with equal parts"], "caution": "Some of these results are doubtful; see the notes after them.", "electron_barrier_eV": 0.86, "hole_barrier_eV": 0.87, "hse06_band_gap_eV": 1.73, "interface_energy_J_per_m2": 1.23, "interface_energy_with_no_reservoir_J_per_m2": 1.63, "values_are": "means over the cells", "cells_without_a_result": 0, "barrier_standard_error_eV": 0.14, "barrier_standard_error_is": "from the 0.14 eV by which such a contact's cells usually scatter", "chemical_potentials_against_the_elements_eV": {"In": -0.35, "Ga": -0.64, "P": -0.35, "V": -0.45, "C": -0.9}, "cells": [{"contact_face": "(101)", "contact_strains_percent": [1.8, -5.1], "area_angstrom2": 112.1, "formula": "C45Ga28In28P64V96", "electron_barrier_eV": 0.86, "hole_barrier_eV": 0.87, "interface_energy_J_per_m2": 1.23, "rough_electron_barriers_at_the_semiconductors_upper_and_lower_faces_from_the_field_in_its_middle_eV": [0.78, 0.94], "k_mesh": [4, 2, 1], "largest_force_eV_per_angstrom": 0.107, "relaxation_settled": true, "thickest_mixed_layer_angstrom": 1.4, "contact_atoms": 141, "contact_atoms_over_3.6_angstrom_from_the_semiconductors": 76, "structure_from_the_learned_potential": {"lattice_angstrom": [[4.002, 8.004, 0.0], [-12.006, 4.002, 0.0], [4.424, 0.048, 37.602]], "species": ["V", "V", "V", "V", "V", "V", "C", "C", "C", "C", "C", "C", "V", "V", "V", "V", "V", "V", "V", "V", "V", "V", "V", "V", "C", "C", "C", "C", "C", "V", "V", "V", "V", "V", "V", "P", "P", "P", "P", "P", "P", "P", "P", "In", "In", "In", "In", "In", "In", "In", "P", "P", "P", "P", "P", "P", "P", "Ga", "Ga", "Ga", "Ga", "Ga", "Ga", "Ga", "P", "P", "P", "P", "P", "P", "P", "In", "In", "In", "In", "In", "In", "In", "P", "P", "P", "P", "P", "P", "P", "Ga", "Ga", "Ga", "Ga", "Ga", "Ga", "Ga", "P", "P", "P", "P", "P", "P", "P", "In", "In", "In", "In", "In", "In", "In", "P", "P", "P", "P", "P", "P", "P", "Ga", "Ga", "Ga", "Ga", "Ga", "Ga", "Ga", "P", "P", "P", "P", "P", "P", "P", "In", "In", "In", "In", "In", "In", "In", "P", "P", "P", "P", "P", "P", "P", "Ga", "Ga", "Ga", "Ga", "Ga", "Ga", "Ga", "V", "P", "P", "P", "P", "P", "P", "V", "V", "V", "V", "V", "C", "C", "C", "V", "V", "V", "V", "V", "P", "V", "V", "V", "V", "V", "V", "V", "C", "C", "C", "C", "C", "C", "C", "V", "V", "V", "V", "V", "V", "V", "V", "V", "V", "V", "V", "C", "C", "C", "C", "C", "C", "V", "V", "V", "V", "V", "V", "V", "V", "V", "V", "V", "V", "C", "C", "C", "C", "C", "C", "V", "V", "V", "V", "V", "V", "V", "V", "V", "V", "V", "V", "C", "C", "C", "C", "C", "C", "V", "V", "V", "V", "V", "V", "V", "V", "V", "V", "V", "V", "C", "C", "C", "C", "C", "C", "V", "V", "V", "V", "V", "V"], "cartesian_positions_angstrom": [[-5.265, 2.364, -15.022], [-9.25, 8.36, -15.065], [0.118, 3.687, -15.054], [-6.574, 9.042, -15.027], [-2.592, 3.017, -14.991], [-3.956, 9.715, -14.871], [-7.592, 7.319, -14.791], [-0.925, 1.988, -14.783], [2.477, 6.307, -14.788], [-2.28, 8.656, -14.725], [-8.278, 3.69, -14.717], [-2.849, 4.988, -14.672], [-8.71, 5.642, -14.608], [2.035, 8.249, -14.616], [-11.318, 4.906, -14.598], [-5.936, 6.29, -14.538], [-0.613, 7.62, -14.531], [-3.306, 6.929, -14.42], [1.097, 5.824, -13.37], [-4.234, 4.464, -13.277], [-8.258, 10.534, -13.243], [-6.953, 3.883, -13.213], [-9.682, 3.287, -13.22], [-1.509, 5.227, -13.183], [0.978, 7.878, -13.09], [-5.253, 2.814, -13.031], [-6.668, 9.5, -13.051], [0.081, 4.102, -13.05], [-4.548, 6.455, -12.866], [-7.708, 7.732, -12.872], [-0.912, 2.424, -12.845], [-2.197, 9.093, -12.755], [-3.599, 1.759, -12.762], [-10.34, 6.997, -12.661], [-5.116, 8.398, -12.634], [-8.583, 5.459, -12.263], [-11.491, 4.645, -12.228], [-6.175, 5.944, -12.139], [-0.4, 7.433, -12.102], [-3.061, 6.982, -11.963], [-4.026, 10.28, -11.924], [-9.4, 9.017, -11.751], [-2.605, 3.69, -11.658], [-1.952, 9.676, -9.97], [-10.139, 6.405, -9.98], [-1.984, 1.422, -9.96], [-2.125, 5.511, -9.847], [-5.848, 9.47, -9.819], [2.066, 6.572, -9.784], [-6.013, 6.576, -9.665], [-0.036, 5.968, -8.414], [-8.12, 6.07, -8.383], [-3.978, 1.991, -8.389], [-7.888, 10.059, -8.351], [-0.051, 2.012, -8.352], [-3.896, 10.009, -8.303], [-4.024, 5.976, -8.244], [-8.004, 4.04, -7.053], [-8.033, 8.055, -7.026], [-4.042, 3.943, -7.0], [-3.953, 8.03, -6.959], [0.065, 0.026, -7.023], [-0.03, 4.003, -7.04], [-0.022, 7.999, -7.063], [-9.973, 4.014, -5.707], [-10.031, 8.014, -5.723], [-6.029, 4.002, -5.712], [-6.007, 8.001, -5.722], [2.011, 7.992, -5.756], [-2.021, 3.999, -5.72], [-1.961, 7.997, -5.692], [-6.003, 10.005, -4.164], [-10.005, 6.003, -4.164], [-6.003, 2.001, -4.164], [-6.003, 6.003, -4.164], [2.001, 6.003, -4.164], [-2.001, 2.001, -4.164], [-2.001, 6.003, -4.164], [-4.002, 10.005, -2.616], [-8.004, 6.003, -2.616], [-4.002, 2.001, -2.616], [-4.002, 6.003, -2.616], [-8.004, 10.005, -2.616], [0.0, 2.001, -2.616], [0.0, 6.003, -2.616], [-8.004, 4.002, -1.308], [-8.004, 8.004, -1.308], [-4.002, 4.002, -1.308], [-4.002, 8.004, -1.308], [0.0, 0.0, -1.308], [0.0, 4.002, -1.308], [0.0, 8.004, -1.308], [-10.005, 4.002, -0.0], [-10.005, 8.004, -0.0], [-6.003, 4.002, -0.0], [-6.003, 8.004, -0.0], [2.001, 8.004, -0.0], [-2.001, 4.002, -0.0], [-2.001, 8.004, -0.0], [-6.003, 10.005, 1.549], [-10.005, 6.003, 1.549], [-6.003, 2.001, 1.549], [-6.003, 6.003, 1.549], [2.001, 6.003, 1.549], [-2.001, 2.001, 1.549], [-2.001, 6.003, 1.549], [-4.002, 10.005, 3.098], [-8.004, 6.003, 3.098], [-4.002, 2.001, 3.098], [-4.002, 6.003, 3.098], [-8.004, 10.005, 3.098], [0.0, 2.001, 3.098], [0.0, 6.003, 3.098], [-8.004, 4.002, 4.406], [-8.004, 8.004, 4.406], [-4.002, 4.002, 4.406], [-4.002, 8.004, 4.406], [0.0, 0.0, 4.406], [0.0, 4.002, 4.406], [0.0, 8.004, 4.406], [-10.008, 3.91, 5.719], [-10.006, 8.014, 5.712], [-6.024, 4.028, 5.702], [-6.022, 7.999, 5.704], [1.99, 7.928, 5.721], [-1.977, 4.111, 5.711], [-1.962, 7.954, 5.756], [-1.983, 2.025, 7.082], [-9.995, 5.956, 7.161], [-2.107, 10.014, 7.202], [-6.057, 6.024, 7.267], [-6.035, 9.921, 7.343], [1.968, 5.956, 7.366], [-1.792, 6.012, 7.456], [-3.996, 2.465, 8.538], [-3.995, 6.295, 8.715], [-0.031, 1.932, 8.657], [-8.093, 5.944, 8.837], [-4.008, 9.945, 8.879], [-8.055, 9.787, 8.958], [0.182, 5.719, 9.208], [-7.97, 11.967, 9.849], [-3.819, 4.379, 9.976], [-0.011, 8.801, 10.099], [-8.169, 3.962, 10.145], [0.512, 3.57, 10.312], [-4.049, 8.007, 10.382], [-8.712, 7.667, 10.43], [0.501, 6.883, 11.403], [-10.548, 4.728, 11.602], [2.36, 8.235, 11.592], [-4.923, 2.57, 11.635], [-6.552, 9.032, 11.751], [-1.781, 6.705, 11.799], [-7.323, 5.638, 12.033], [-5.298, 10.848, 12.318], [-8.498, 10.181, 12.318], [-6.803, 3.499, 12.379], [-3.755, 4.36, 12.43], [-0.978, 4.671, 12.463], [-3.691, 9.739, 12.562], [-2.196, 3.152, 12.561], [-4.356, 6.166, 12.584], [-10.236, 6.925, 12.599], [-2.001, 8.797, 12.708], [-0.627, 2.048, 12.771], [-4.766, 8.067, 12.851], [-3.254, 1.503, 12.841], [1.352, 5.358, 12.897], [-7.703, 7.524, 13.054], [-5.703, 5.692, 13.905], [-11.068, 4.284, 13.948], [-0.32, 6.957, 13.932], [2.212, 7.646, 13.996], [-2.894, 6.359, 14.003], [-8.357, 4.966, 14.102], [-9.412, 3.308, 14.208], [-8.132, 10.603, 14.235], [-0.7, 8.889, 14.227], [0.683, 2.227, 14.276], [-6.13, 7.576, 14.303], [-6.685, 3.905, 14.322], [-1.312, 5.213, 14.364], [-5.013, 2.872, 14.448], [-6.443, 9.58, 14.499], [-3.774, 10.222, 14.566], [-2.345, 3.523, 14.593], [-9.129, 8.919, 14.646], [0.311, 4.139, 14.634], [-7.403, 7.107, 15.788], [-2.042, 8.456, 15.717], [-0.723, 1.772, 15.723], [-10.052, 6.432, 15.761], [-4.755, 7.758, 15.712], [0.589, 9.123, 15.708], [1.624, 4.377, 16.082], [-5.048, 9.641, 16.064], [-3.718, 3.076, 15.972], [-8.416, 5.372, 16.055], [-3.082, 6.742, 15.988], [2.22, 8.073, 16.002], [-9.489, 3.624, 16.247], [-4.151, 5.017, 16.229], [1.18, 6.34, 16.312], [-6.791, 4.305, 16.27], [-1.478, 5.662, 16.282], [-8.185, 11.002, 16.232], [-6.356, 9.286, 17.477], [-4.983, 2.616, 17.449], [0.326, 3.935, 17.505], [-9.021, 8.646, 17.506], [-3.663, 9.983, 17.459], [-2.354, 3.307, 17.467], [-7.414, 7.558, 17.728], [-2.057, 8.903, 17.684], [-0.751, 2.216, 17.701], [-5.428, 4.56, 17.703], [-0.125, 5.882, 17.75], [-6.812, 11.217, 17.709], [-5.759, 6.515, 17.965], [-0.434, 7.845, 17.993], [-11.117, 5.168, 17.963], [-8.444, 5.841, 17.993], [-3.103, 7.2, 17.946], [2.21, 8.523, 17.973], [-6.758, 4.085, 19.136], [-1.43, 5.41, 19.184], [-8.126, 10.765, 19.168], [-9.448, 3.422, 19.15], [-4.092, 4.77, 19.147], [1.221, 6.105, 19.189], [-9.773, 5.383, 19.414], [-4.398, 6.727, 19.398], [0.918, 8.06, 19.44], [-3.792, 10.379, 19.42], [-2.47, 3.708, 19.459], [-9.152, 9.049, 19.473], [-4.866, 8.662, 19.65], [-3.537, 1.993, 19.697], [-10.227, 7.329, 19.69], [-2.171, 9.301, 19.673], [-0.869, 2.623, 19.69], [-7.541, 7.966, 19.684], [-5.706, 6.27, 20.833], [-0.362, 7.613, 20.907], [-11.058, 4.937, 20.869], [-8.393, 5.635, 20.846], [-3.033, 6.976, 20.847], [2.265, 8.3, 20.909], [-6.778, 4.544, 21.067], [-1.43, 5.874, 21.12], [-8.125, 11.219, 21.116], [-0.802, 9.542, 21.176], [0.493, 2.873, 21.152], [-6.161, 8.208, 21.1], [-5.138, 3.488, 21.4], [0.208, 4.833, 21.46], [-6.477, 10.165, 21.374], [-7.793, 2.821, 21.37], [-2.479, 4.167, 21.434], [-9.149, 9.506, 21.431]]}, "structure_relaxed_in_r2scan": {"lattice_angstrom": [[4.002, 8.004, 0.0], [-12.006, 4.002, 0.0], [4.331, 0.136, 37.595]], "species": ["V", "V", "V", "V", "V", "V", "C", "C", "C", "C", "C", "C", "V", "V", "V", "V", "V", "V", "V", "V", "V", "V", "V", "V", "C", "C", "C", "C", "C", "V", "V", "V", "V", "V", "V", "P", "P", "P", "P", "P", "P", "P", "P", "In", "In", "In", "In", "In", "In", "In", "P", "P", "P", "P", "P", "P", "P", "Ga", "Ga", "Ga", "Ga", "Ga", "Ga", "Ga", "P", "P", "P", "P", "P", "P", "P", "In", "In", "In", "In", "In", "In", "In", "P", "P", "P", "P", "P", "P", "P", "Ga", "Ga", "Ga", "Ga", "Ga", "Ga", "Ga", "P", "P", "P", "P", "P", "P", "P", "In", "In", "In", "In", "In", "In", "In", "P", "P", "P", "P", "P", "P", "P", "Ga", "Ga", "Ga", "Ga", "Ga", "Ga", "Ga", "P", "P", "P", "P", "P", "P", "P", "In", "In", "In", "In", "In", "In", "In", "P", "P", "P", "P", "P", "P", "P", "Ga", "Ga", "Ga", "Ga", "Ga", "Ga", "Ga", "V", "P", "P", "P", "P", "P", "P", "V", "V", "V", "V", "V", "C", "C", "C", "V", "V", "V", "V", "V", "P", "V", "V", "V", "V", "V", "V", "V", "C", "C", "C", "C", "C", "C", "C", "V", "V", "V", "V", "V", "V", "V", "V", "V", "V", "V", "V", "C", "C", "C", "C", "C", "C", "V", "V", "V", "V", "V", "V", "V", "V", "V", "V", "V", "V", "C", "C", "C", "C", "C", "C", "V", "V", "V", "V", "V", "V", "V", "V", "V", "V", "V", "V", "C", "C", "C", "C", "C", "C", "V", "V", "V", "V", "V", "V", "V", "V", "V", "V", "V", "V", "C", "C", "C", "C", "C", "C", "V", "V", "V", "V", "V", "V"], "cartesian_positions_angstrom": [[-5.202, 2.424, -15.028], [-9.175, 8.414, -15.046], [0.222, 3.723, -15.041], [-6.521, 9.091, -15.036], [-2.494, 3.066, -14.979], [-3.876, 9.745, -14.934], [-7.527, 7.354, -14.775], [-0.835, 2.033, -14.748], [2.485, 6.355, -14.768], [-2.208, 8.708, -14.721], [-8.262, 3.714, -14.709], [-2.824, 5.021, -14.692], [-8.7, 5.688, -14.601], [2.094, 8.307, -14.567], [-11.242, 4.905, -14.573], [-5.922, 6.255, -14.523], [-0.57, 7.656, -14.529], [-3.266, 6.97, -14.464], [1.142, 5.894, -13.342], [-4.196, 4.511, -13.292], [-8.222, 10.527, -13.247], [-6.947, 3.905, -13.221], [-9.652, 3.305, -13.236], [-1.465, 5.274, -13.241], [1.027, 7.926, -13.034], [-5.217, 2.863, -13.037], [-6.6, 9.52, -13.059], [0.14, 4.133, -13.035], [-4.531, 6.497, -12.869], [-7.638, 7.771, -12.847], [-0.851, 2.464, -12.818], [-2.154, 9.136, -12.728], [-3.543, 1.843, -12.765], [-10.275, 7.023, -12.695], [-4.952, 8.494, -12.852], [-8.492, 5.53, -12.242], [-11.524, 4.612, -12.23], [-6.134, 5.937, -12.117], [-0.403, 7.485, -12.09], [-3.003, 6.966, -12.009], [-4.009, 10.355, -11.78], [-9.366, 9.015, -11.727], [-2.563, 3.768, -11.682], [-1.954, 9.704, -9.931], [-10.166, 6.475, -9.991], [-1.966, 1.382, -10.031], [-2.123, 5.565, -9.833], [-5.824, 9.474, -9.828], [2.072, 6.571, -9.754], [-6.024, 6.629, -9.658], [-0.03, 5.948, -8.401], [-8.129, 6.055, -8.4], [-3.936, 1.987, -8.405], [-7.881, 10.052, -8.341], [-0.063, 2.002, -8.368], [-3.898, 9.985, -8.25], [-4.032, 5.993, -8.234], [-8.006, 4.042, -7.058], [-8.039, 8.039, -7.038], [-4.049, 3.939, -7.012], [-3.955, 8.019, -6.926], [0.068, 0.025, -7.027], [-0.044, 3.976, -7.039], [-0.018, 7.995, -7.071], [-9.971, 4.015, -5.704], [-10.036, 8.014, -5.725], [-6.03, 4.006, -5.711], [-6.02, 7.999, -5.712], [2.01, 7.992, -5.754], [-2.034, 3.999, -5.715], [-1.956, 7.996, -5.679], [-6.003, 10.005, -4.164], [-10.005, 6.003, -4.164], [-6.003, 2.001, -4.164], [-6.003, 6.003, -4.164], [2.001, 6.003, -4.164], [-2.001, 2.001, -4.164], [-2.001, 6.003, -4.164], [-4.002, 10.005, -2.616], [-8.004, 6.003, -2.616], [-4.002, 2.001, -2.616], [-4.002, 6.003, -2.616], [-8.004, 10.005, -2.616], [0.0, 2.001, -2.616], [0.0, 6.003, -2.616], [-8.004, 4.002, -1.308], [-8.004, 8.004, -1.308], [-4.002, 4.002, -1.308], [-4.002, 8.004, -1.308], [0.0, 0.0, -1.308], [0.0, 4.002, -1.308], [0.0, 8.004, -1.308], [-10.005, 4.002, 0.0], [-10.005, 8.004, 0.0], [-6.003, 4.002, 0.0], [-6.003, 8.004, 0.0], [2.001, 8.004, 0.0], [-2.001, 4.002, 0.0], [-2.001, 8.004, 0.0], [-6.003, 10.005, 1.549], [-10.005, 6.003, 1.549], [-6.003, 2.001, 1.549], [-6.003, 6.003, 1.549], [2.001, 6.003, 1.549], [-2.001, 2.001, 1.549], [-2.001, 6.003, 1.549], [-4.002, 10.005, 3.098], [-8.004, 6.003, 3.098], [-4.002, 2.001, 3.098], [-4.002, 6.003, 3.098], [-8.004, 10.005, 3.098], [0.0, 2.001, 3.098], [0.0, 6.003, 3.098], [-8.004, 4.002, 4.406], [-8.004, 8.004, 4.406], [-4.002, 4.002, 4.406], [-4.002, 8.004, 4.406], [0.0, 0.0, 4.406], [0.0, 4.002, 4.406], [0.0, 8.004, 4.406], [-10.009, 3.897, 5.711], [-10.011, 7.997, 5.706], [-6.021, 4.04, 5.702], [-6.021, 7.993, 5.711], [1.987, 7.924, 5.724], [-1.978, 4.11, 5.698], [-1.957, 7.966, 5.761], [-1.972, 2.028, 7.069], [-9.993, 5.935, 7.161], [-2.087, 10.032, 7.207], [-6.055, 6.02, 7.291], [-6.029, 9.919, 7.35], [1.94, 5.936, 7.363], [-1.802, 6.004, 7.443], [-3.963, 2.514, 8.537], [-3.984, 6.349, 8.732], [-0.031, 1.888, 8.65], [-8.1, 5.948, 8.837], [-3.992, 9.971, 8.885], [-8.071, 9.733, 8.935], [0.139, 5.694, 9.194], [-8.075, 11.901, 9.797], [-3.753, 4.436, 9.987], [-0.01, 8.82, 10.056], [-8.262, 3.972, 10.135], [0.475, 3.529, 10.314], [-4.058, 8.059, 10.411], [-8.766, 7.7, 10.378], [0.518, 6.904, 11.4], [-10.658, 4.651, 11.595], [2.257, 8.403, 11.539], [-4.955, 2.6, 11.534], [-6.547, 9.108, 11.744], [-1.735, 6.751, 11.829], [-7.421, 5.677, 12.063], [-5.284, 10.912, 12.343], [-8.334, 10.583, 12.319], [-6.79, 3.546, 12.398], [-3.831, 4.366, 12.489], [-0.921, 4.696, 12.452], [-3.695, 9.8, 12.588], [-2.209, 3.236, 12.617], [-4.367, 6.207, 12.578], [-10.263, 6.831, 12.616], [-2.005, 8.823, 12.725], [-0.68, 2.069, 12.809], [-4.77, 8.122, 12.896], [-3.316, 1.616, 12.871], [1.487, 5.337, 12.777], [-7.76, 7.623, 13.053], [-5.705, 5.752, 13.921], [-11.028, 4.369, 13.98], [-0.251, 7.022, 13.93], [2.244, 7.817, 14.01], [-2.899, 6.424, 13.998], [-8.329, 5.012, 14.157], [-9.395, 3.365, 14.22], [-8.132, 10.72, 14.284], [-0.705, 8.951, 14.24], [0.684, 2.316, 14.29], [-6.159, 7.647, 14.3], [-6.684, 3.961, 14.353], [-1.3, 5.306, 14.344], [-5.037, 2.928, 14.519], [-6.46, 9.637, 14.542], [-3.778, 10.266, 14.581], [-2.319, 3.596, 14.619], [-9.129, 9.009, 14.602], [0.323, 4.237, 14.61], [-7.394, 7.187, 15.805], [-2.025, 8.521, 15.723], [-0.688, 1.862, 15.741], [-10.028, 6.533, 15.752], [-4.764, 7.821, 15.722], [0.602, 9.202, 15.712], [1.638, 4.468, 16.064], [-5.081, 9.723, 16.068], [-3.719, 3.156, 15.988], [-8.396, 5.451, 16.077], [-3.073, 6.818, 15.974], [2.232, 8.17, 16.021], [-9.497, 3.718, 16.261], [-4.17, 5.108, 16.197], [1.185, 6.433, 16.285], [-6.799, 4.348, 16.306], [-1.466, 5.732, 16.28], [-8.175, 11.098, 16.26], [-6.37, 9.373, 17.496], [-4.977, 2.683, 17.466], [0.341, 4.023, 17.5], [-9.035, 8.771, 17.507], [-3.685, 10.07, 17.448], [-2.356, 3.42, 17.463], [-7.446, 7.647, 17.735], [-2.084, 8.982, 17.684], [-0.763, 2.32, 17.715], [-5.41, 4.641, 17.707], [-0.105, 5.97, 17.74], [-6.794, 11.316, 17.729], [-5.782, 6.59, 17.959], [-0.453, 7.92, 17.987], [-11.132, 5.263, 17.98], [-8.469, 5.927, 18.004], [-3.13, 7.269, 17.946], [2.188, 8.625, 17.983], [-6.755, 4.184, 19.143], [-1.417, 5.516, 19.186], [-8.118, 10.891, 19.177], [-9.441, 3.54, 19.176], [-4.092, 4.875, 19.156], [1.221, 6.217, 19.196], [-9.801, 5.497, 19.434], [-4.435, 6.83, 19.398], [0.879, 8.165, 19.44], [-3.792, 10.482, 19.42], [-2.464, 3.814, 19.461], [-9.142, 9.166, 19.481], [-4.881, 8.775, 19.644], [-3.557, 2.106, 19.679], [-10.238, 7.452, 19.699], [-2.184, 9.384, 19.669], [-0.874, 2.716, 19.705], [-7.547, 8.06, 19.69], [-5.73, 6.371, 20.835], [-0.383, 7.7, 20.917], [-11.068, 5.043, 20.901], [-8.42, 5.759, 20.873], [-3.071, 7.09, 20.856], [2.238, 8.435, 20.901], [-6.826, 4.654, 21.076], [-1.482, 5.984, 21.13], [-8.166, 11.346, 21.128], [-0.829, 9.647, 21.15], [0.493, 2.984, 21.167], [-6.162, 8.328, 21.098], [-5.181, 3.588, 21.382], [0.165, 4.933, 21.444], [-6.511, 10.276, 21.37], [-7.847, 2.923, 21.387], [-2.541, 4.279, 21.44], [-9.179, 9.626, 21.446]]}}], "notes_on_the_results": {"notes": ["in cell 1 the two interfaces together are rich in the semiconductor's anions, as the search could choose among a face's endings and add atoms; a real contact with fewer to draw on could have another barrier", "the search could add or remove atoms at the chemical potentials given, as if from a reservoir, and the interface energy includes what that gained; had the two crystals been their only source, with pure elements left over or the alloy's proportions shifted, the same cells would give 1.63 J/m², or less if those elements reacted in turn", "along (001) this ordered alloy is a stack of pure planes, and the search tried only three of each face's four endings, so which parent compound's layer meets the contact, and a surplus of up to a plane, may come from that limit or from only a slight preference"]}, "run_times": ["structure search with the learned potential PET-MAD, 2 runs (218 to 261 atoms): 1,175 to 1,427 s each on 16 vCPUs (AMD EPYC).", "r²SCAN relaxation of a contact's cell in our DFT code (261 atoms): 413 s on 32 vCPUs (AMD EPYC).", "r²SCAN single point of a contact's cell in our DFT code (261 atoms): 303 s on 32 vCPUs (Intel Xeon).", "r²SCAN single point of the bulk semiconductor in our DFT code (4 atoms): 4 s on 16 vCPUs (AMD EPYC).", "r²SCAN single points of the bulk references in our DFT code, 7 runs (1 to 12 atoms): 3 to 23 s each on 8 vCPUs (AMD EPYC, Intel Xeon)."]}